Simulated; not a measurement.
{"formula": "TlBr", "space_group": "Pm-3m", "property": "relaxed structure and ground state", "method": {"name": "OFR2", "program": "VASP 6.6.1", "in_general": "The crystal is relaxed with density functional theory in VASP, a plane-wave PAW code, using OFR2, a meta-GGA functional that takes the density's Laplacian in place of the orbitals' kinetic energy, with spin. DFT starts from a learned potential's guess (PET-MAD or PET-OMat) where that lies near the starting structure, and from the starting structure too where the guess goes far. A few collinear magnetic orders are tried wherever a moment survives, and the relaxation keeps the starting symmetry unless such an order lowers it. All this is at 0 K, for perfectly ordered crystals, without zero-point energy, spin–orbit coupling, a Hubbard U or long-range dispersion forces. VASP gives the energies, forces and stresses, and our own optimiser moves the atoms and the cell, with the stress corrected for the finite cutoff. In our tests 14 of 17 magnets with up to four atoms gave a result, for 4 to 38 core-hours each, and most larger ones hadn't after three hours on 16 CPUs. Its stress missed its energy's slope by enough to move the volumes of elemental H, Mn and Fe by 4 to 5%, and its forces on Zr were noisy by up to 0.08 eV/Å. Two elements that it doesn't take here converged in it to energies that seem too low by over 0.1 eV per atom, and a compound could do the same.", "caveats": ["Spin–orbit coupling, which is left out, may narrow this gap. In our tests on 202 insulators with thallium, pooled over methods from PBE and r²SCAN to hybrids and G₀W₀, it took 0.15 eV off the gap in the median, and up to 1.0.", "In our tests this functional took one or more elements, which it isn't run on, to energies that seem too low by over 0.1 eV per atom. A compound could do the same."]}, "values": {"volume_Å3_per_atom": 30.31, "density_g_per_cm3": 7.79, "formation_energy_eV_per_atom": -0.872, "band_gap_eV": 1.93, "least_direct_gap_eV": 1.93, "magnetic_order": "none"}, "structure": {"cell": {"a": 3.928}, "sites": [["Tl", "1a", 0, 0, 0], ["Br", "1b", 0.5, 0.5, 0.5]], "relaxed_in": "OFR2", "starting_structure": "a measured one from the Crystallography Open Database", "before_relaxation": {"space_group": "Pm-3m", "cell": {"a": 3.98}, "sites": [["Tl", "1a", 0, 0, 0], ["Br", "1b", 0.5, 0.5, 0.5]]}}, "measured": ["Measured at an unlisted temperature: a = 3.980 Å (Wyckoff, Crystal Structures, volume 1, 1963; COD 9008825). The relaxed volume is 3.9% smaller."], "notes_on_the_results": {"notes": ["Relaxed TlBr: space group Pm-3m, 2 atoms in the primitive cell, 30.31 Å³ per atom, 7.79 g/cm³", "Neighbours: Tl has 8 Br at 3.40 Å [TlBr₈ cube]. Br has 8 Tl at 3.40 Å. The shortest Tl–Tl distance is 3.93 Å.", "Formation energy: −0.872 eV per atom, from hcp Tl (space group P6_3/mmc) and solid Br₂ (space group Cmce).", "Magnetism: no moments survive from a start with parallel spins.", "Band gap (OFR2): 1.93 eV, direct, at X. Spin–orbit coupling, which is left out, may narrow this gap. In our tests on 202 insulators with thallium, pooled over methods from PBE and r²SCAN to hybrids and G₀W₀, it took 0.15 eV off the gap in the median, and up to 1.0."]}, "run_times": {"this_calculation": ["VASP, OFR2 single point (2 atoms, 5×5×5 k-mesh, spin-polarised, light settings): 20 s on 4 vCPUs (Intel Xeon).", "The learned potential PET-OMat, finite-difference Hessian to precondition DFT's relaxation, 2 runs (2 atoms): 9 to 10 s each on 4 vCPUs (AMD EPYC).", "VASP, OFR2 relaxation, 2 runs (2 atoms): 55 s (5×5×5 k-mesh, 4 steps) and 55 s (500 k-points, 3 steps) on 4 vCPUs (Intel Xeon).", "VASP, OFR2 single point with band energies (2 atoms, 128 k-points, bands at 51 k-points): 41 s on 4 vCPUs (Intel Xeon).", "Together these used 13 vCPU-minutes."]}}